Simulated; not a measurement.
{"formula": "TiO2", "space_group": "Pbca", "property": "quasiparticle band gap", "method": {"name": "G₀W₀ from r²SCAN with the DFT code's correction for the incomplete basis, without phonons or spin–orbit coupling", "program": "The DFT code, with the basis correction from", "known_error": "In our tests on 28 compounds of Ti, V or Cr, G₀W₀ from r²SCAN with the basis correction and the self-energy's diagonal alone missed 9 measured band gaps by 0.3 eV on average (by 6% in the median) and by 0.9 at worst, and was too wide in 7 and too narrow in 2. It lay from 0.27 eV below to 2.61 eV above the 19 measured optical gaps, which excitons can lower, and differed from them by 32% in the median. Spin–orbit coupling was included in 24 of those tests."}, "notes": ["Excitons absorb light below this gap: by some tens of meV in a covalent semiconductor, by up to several tenths of an eV in an oxide, and by 1 to 4 eV where molecular ions or separate groups, such as NO₂⁻ or VO₄³⁻, hold them."], "values": {"band_gap_eV": 3.73, "gap_type": "direct", "valence_top_at": "Γ", "conduction_bottom_at": "Γ", "least_direct_gap_eV": 3.73, "numerical_error_eV": 0.25, "quasiparticle_weight_at_valence_top": 0.73, "quasiparticle_weight_at_conduction_bottom": 0.74, "gap_between_the_same_states_in_r²SCAN_eV": 2.74, "gap_between_the_same_states_with_bare_exchange_eV": 14.8}, "measured": ["Measured: band gap 3.2 eV (brookite, direct).", "Measured: band gap 3.0 eV (brookite)."], "structure": {"cell": {"a": 5.136, "b": 9.188, "c": 5.453}, "sites": [["Ti", "8c", 0.1382, 0.129, 0.0945], ["O", "8c", 0.0354, 0.7303, 0.11], ["O", "8c", 0.1829, 0.5102, 0.3509]], "relaxed_in": "r²SCAN", "starting_structure": "a measured one from the Crystallography Open Database"}, "ground_state": {"method": "r²SCAN", "program": "dft", "energy_above_hull_meV_per_atom": 0, "band_gap_eV": 2.74, "magnetic_order": "none"}, "notes_on_the_results": {"notes": ["On 32 k-points, with the screening and the empty bands cut off at 100 eV, G₀W₀'s gap is an unconverged 3.81 eV between the final edge states. Extrapolating the mesh, from 8 and 32 points, changes that by 0.00 eV. The DFT code's own correction for the incomplete basis, taken from two further runs on that finer mesh, one without it and one with it and with the program's own choice of bands and screening cutoff, changes it by −0.08 eV. The numerical error is about ±0.25 eV, mostly from the basis. The basis's share of that error isn't measured for this crystal, but is taken as 40% of the correction, and at least 0.25 eV.", "The compact d levels of Ti converge very slowly with the basis in GW, so where they form a band edge, the gap rests on the DFT code's correction for that basis, and may be off by a few tenths of an eV. Its accuracy isn't established for Ti, where the error may be larger.", "As is usual, this G₀W₀ takes only the self-energy's diagonal, and linearises the quasiparticle equation. The weights Z are from the runs without the basis correction.", "The DFT code gives the quasiparticle levels and their correction for the basis, and our own scripts extrapolate them in k-points and interpolate them onto a denser mesh of k-points."]}, "run_times": {"this_property": ["G₀W₀@r²SCAN quasiparticle energies with their ground state (24 atoms, 8 k-points, 680 bands, 100 eV screening cutoff): 4.7 min on 4 vCPUs (AMD EPYC).", "G₀W₀@r²SCAN quasiparticle energies with their ground state (24 atoms, 32 k-points, 680 bands, 100 eV screening cutoff): 20 min on 16 vCPUs (AMD EPYC).", "r²SCAN single point with band energies (24 atoms, 36 k-points, bands at 5 k-points): 20 s on 4 vCPUs (Intel Xeon).", "G₀W₀@r²SCAN quasiparticle energies without the basis correction, with their ground state (24 atoms, 32 k-points, 680 bands, 100 eV screening cutoff): 8.5 min on 4 vCPUs (Intel Xeon).", "G₀W₀@r²SCAN quasiparticle energies with the basis correction, with their ground state (24 atoms, 32 k-points, 514 bands, 100 eV screening cutoff): 10 min on 4 vCPUs (Intel Xeon).", "Together these used 7.0 vCPU-hours."]}}